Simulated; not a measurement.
{"formula": "BI3", "space_group": "P6_3/m", "property": "phonon spectrum", "method": {"name": "harmonic phonons by finite displacements in r²SCAN+rVV10", "program": "The DFT code for the forces and phonopy 4.13 for the interpolation, with our own scripts for the force constants and sums", "known_error": "In our tests of r²SCAN on insulators without moments, the highest optical frequency at Γ, without any longitudinal shift, was typically 1.3% from the measured one (91 crystals) and the entropy at 298 K 1.2% (62), with nine in ten within about 6 and 4%, but one soft polar mode was 30% too low."}, "notes": ["The force constants are from frozen waves at 4 distinct wavevectors, on a superlattice that is at least 13 Å across.", "The LO–TO splitting is from Born charges and ε∞ found by perturbation theory with r²SCAN.", "The optical frequencies at Γ are without the shift of the longitudinal modes.", "The sums over the modes are given whether or not the crystal survives to each temperature, and leave out anharmonicity and thermal expansion.", "The low modes, which move whole molecules or free atoms against one another, weren't tested against measurement.", "An instability between the calculated wavevectors could be missed, as could a weak one to a uniform strain.", "The Debye temperature is that of a Debye spectrum with the same mean frequency, and can lie far from the usual one, which rests on the sound waves.", "The dispersion's lines are in the reciprocal axes of the conventional cell, and run from Γ up to the wave that doubles the primitive cell. A point with * is interpolated, which is least sure for the lowest branches, and can make a real mode imaginary. At ζ = 0 the longitudinal modes have their shift for that direction.", "The values leave out spin–orbit coupling.", "The remaining notes are on the crystal's structure and ground state.", "In a crystal of molecules, the gap in r²SCAN+rVV10 was typically 35 to 45% narrower than by G₀W₀ in our tests.", "With spin–orbit coupling a gap in r²SCAN+rVV10 is usually too narrow, so it needn't be nearer the real one than the gap without."], "values": {"has_imaginary_modes": false, "highest_frequency_cm-1": 719, "optical_frequencies_at_gamma_cm-1": [29, 29, 32, 36, 36, 40, 44, 44, 54, 108, 108, 108, 108, 192, 192, 311, 314, 683, 683, 684, 684], "highest_longitudinal_frequency_at_gamma_cm-1": 714, "frequencies_at_zone_boundary_cm-1": {"A": [20, 20, 20, 20, 34, 34, 40, 40, 40, 40, 40, 40, 108, 108, 108, 108, 192, 192, 313, 313, 684, 684, 684, 684], "M": [22, 27, 27, 29, 33, 33, 43, 43, 45, 45, 48, 50, 103, 104, 106, 107, 192, 192, 312, 313, 686, 689, 707, 716], "L": [26, 26, 33, 33, 36, 36, 40, 40, 42, 42, 48, 48, 104, 104, 107, 107, 192, 192, 313, 313, 696, 696, 698, 698]}, "dispersion_cm-1": {"(ζ, 0, 0)": {"ζ = 0": [0, 0, 0, 29, 29, 32, 36, 36, 40, 44, 44, 54, 108, 108, 108, 109, 193, 193, 311, 314, 683, 683, 684, 714], "ζ = 1/8*": [7, 9, 13, 29, 32, 34, 36, 36, 40, 44, 44, 54, 107, 107, 108, 108, 192, 192, 311, 313, 682, 684, 689, 714], "ζ = 1/4*": [13, 18, 25, 30, 33, 35, 35, 39, 42, 45, 45, 53, 105, 107, 107, 108, 192, 192, 312, 313, 683, 686, 697, 715], "ζ = 3/8*": [18, 24, 30, 30, 32, 33, 39, 43, 44, 45, 47, 51, 104, 105, 106, 108, 192, 192, 312, 313, 685, 689, 704, 716], "ζ = 1/2": [22, 27, 27, 29, 33, 33, 43, 43, 45, 45, 48, 50, 103, 104, 106, 107, 192, 192, 312, 313, 686, 689, 707, 716]}, "(ζ, ζ, 0)": {"ζ = 0": [0, 0, 0, 29, 29, 32, 36, 36, 40, 44, 44, 54, 108, 108, 108, 109, 193, 193, 311, 314, 683, 683, 684, 714], "ζ = 1/6*": [15, 21, 27, 31, 33, 34, 36, 40, 43, 45, 46, 52, 105, 106, 107, 108, 192, 192, 312, 313, 681, 691, 697, 716], "ζ = 1/4*": [21, 28, 29, 32, 32, 35, 39, 42, 44, 46, 47, 50, 104, 105, 106, 107, 192, 192, 312, 313, 682, 697, 702, 718], "ζ = 1/3*": [26, 26, 31, 32, 32, 38, 41, 41, 42, 46, 49, 49, 104, 104, 105, 107, 192, 192, 312, 312, 682, 701, 701, 719], "ζ = 1/2": [22, 27, 27, 29, 33, 33, 43, 43, 45, 45, 48, 50, 103, 104, 106, 107, 192, 192, 312, 313, 686, 689, 707, 716]}, "(0, 0, ζ)": {"ζ = 0": [0, 0, 0, 29, 29, 32, 36, 36, 40, 44, 44, 54, 108, 108, 108, 108, 193, 193, 311, 314, 683, 683, 684, 684], "ζ = 1/8*": [6, 6, 10, 29, 29, 32, 37, 37, 39, 43, 43, 53, 108, 108, 108, 108, 193, 193, 312, 314, 683, 683, 684, 684], "ζ = 1/4*": [11, 11, 20, 27, 27, 33, 38, 38, 39, 42, 42, 50, 108, 108, 108, 108, 193, 193, 312, 314, 683, 683, 684, 684], "ζ = 3/8*": [16, 16, 24, 24, 29, 34, 38, 39, 39, 41, 41, 45, 108, 108, 108, 108, 193, 193, 312, 313, 684, 684, 684, 684], "ζ = 1/2": [20, 20, 20, 20, 34, 34, 40, 40, 40, 40, 40, 40, 108, 108, 108, 108, 192, 192, 313, 313, 684, 684, 684, 684]}}, "density_of_states": {"bin_width_cm-1": 40, "percent_of_modes": [30, 20, 17, 0, 8, 0, 0, 8, 0, 0, 0, 0, 0, 0, 0, 0, 0, 17]}, "mean_frequency_cm-1": 194, "mean_frequency_by_element_cm-1": {"B": 546, "I": 76}, "debye_temperature_of_the_mean_frequency_K": 372, "widest_gap_cm-1": 367, "branch_groups": [{"branches": 12, "range_cm-1": [0, 54], "kinetic_energy_percent": {"I": 99}}, {"branches": 4, "range_cm-1": [103, 109], "kinetic_energy_percent": {"I": 98}}, {"branches": 2, "range_cm-1": [192, 193], "kinetic_energy_percent": {"I": 100}}, {"branches": 2, "range_cm-1": [311, 314], "kinetic_energy_percent": {"B": 98}}, {"branches": 4, "range_cm-1": [681, 719], "kinetic_energy_percent": {"B": 95}}], "zero_point_energy_meV_per_atom": 36.0, "vibrational_free_energy_meV_per_atom": {"50 K": 33, "100 K": 23, "200 K": -10, "298 K": -53, "600 K": -225, "1000 K": -511}, "vibrational_entropy_J_per_K_mol_atoms": {"50 K": 14.0, "100 K": 24.7, "200 K": 37.7, "298 K": 46.1, "600 K": 62.3, "1000 K": 74.7}, "isochoric_heat_capacity_J_per_K_mol_atoms": {"50 K": 13.7, "100 K": 17.3, "200 K": 20.2, "298 K": 21.9, "600 K": 23.9, "1000 K": 24.6}, "isochoric_specific_heat_at_298_K_J_per_g_K": 0.224, "mean_on_site_force_constant_N_per_m": {"B": 216, "I": 95}, "rms_displacement_along_one_axis_at_298_K_Å": {"B": 0.174, "I": 0.204}, "rms_displacement_along_one_axis_at_0_K_Å": {"B": 0.068, "I": 0.055}, "rms_displacement_by_axis_at_298_K_Å": {"B": {"c": 0.182, "perpendicular to c": 0.17}, "I": {"c": 0.234, "perpendicular to c": 0.187}}}, "measured": ["Measured: standard entropy 227 J/(mol K) (298 K).", "Measured: standard entropy 200 J/(mol K)."], "structure": {"cell": {"a": 6.982, "c": 7.19}, "sites": [["B", "2c", "1/3", "2/3", 0.25], ["I", "6h", 0.0388, 0.3545, 0.25]], "relaxed_in": "r²SCAN+rVV10", "starting_structure": "a measured one from the Crystallography Open Database"}, "ground_state": {"method": "r²SCAN+rVV10", "program": "dft", "energy_above_hull_meV_per_atom": 0, "magnetic_order": "none"}, "notes_on_the_results": {"notes": ["The zone's boundary is listed only where a wave doubles the cell. The softest mode there has 97% of its kinetic energy on I, and moves the atoms mostly perpendicular to c."]}, "run_times": {"this_property": ["r²SCAN+rVV10 single point, 7 runs (8 atoms, 4×4×4 k-mesh): 16 to 33 s each on 4 vCPUs (Intel Xeon), summing to 2.8 min.", "r²SCAN+rVV10 single point, 16 runs (16 atoms, 32 k-points): 12 to 27 s each on 16 vCPUs, summing to 4.5 min.", "r²SCAN DFPT permittivity and Born charges with their ground state (8 atoms, 4×4×4 k-mesh, further k-points of its own for the field's response): 10 s on 16 vCPUs (Intel Xeon).", "phonopy, phonon spectrum and thermal properties from given force constants (8 atoms): 2 s on 4 vCPUs (AMD EPYC).", "phonopy, phonon density of states from given force constants (8 atoms): 1 s on 4 vCPUs (AMD EPYC).", "phonopy, phonon dispersion from given force constants (8 atoms): 1 s on 4 vCPUs (AMD EPYC).", "Together these used 86 vCPU-minutes."]}}